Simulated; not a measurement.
{"formula": "PbBr2", "space_group": "Pnma", "property": "the gap and the moments in HISS, a hybrid with two range separations", "method": {"name": "a middle-range hybrid, starting from the crystal as relaxed in r²SCAN+rVV10", "program": "dft", "run_in": "HISS", "in_general": "HISS has exact exchange only at middle range (Lucero et al., 2012). Spin–orbit coupling and zero-point motion are left out. Allowing for those, in our tests it usually beat HSE06 in main-group semiconductors above 1.5 eV (tetrahedral ones mostly within 0.3), copper and silver halides, and wide-gap ionic crystals, though there it stays too narrow. Narrower gaps were too wide, and transition-metal oxides' by up to 3 eV. The DFT code gives the levels and the moments, and our own scripts find the band edges among them.", "caveats": ["Spin–orbit coupling, which is left out, may narrow this gap. In our tests on 186 insulators with lead, pooled over methods from PBE and r²SCAN to hybrids and G₀W₀, it took 0.3 eV off the gap in the median, and up to 1.4.", "The authors of HISS fitted its three parameters partly to the band gaps of a small set of solids, and this crystal may have been among them."]}, "notes": ["The DFT code calculated the crystal as relaxed in r²SCAN+rVV10, with no atom moved, in HISS, which has exact exchange only at middle range, on PBE: at most 36%, where two electrons are 0.8 Å apart, and none where they meet or are far apart."], "structure": {"cell": {"a": 8.004, "b": 4.725, "c": 9.581}, "sites": [["Pb", "4c", 0.2344, 0.25, 0.0895], ["Br", "4c", 0.0172, 0.25, 0.8384], ["Br", "4c", 0.1419, 0.25, 0.4206]], "relaxed_in": "r²SCAN+rVV10", "starting_structure": "a measured one from the Crystallography Open Database"}, "values": {"band_gap_by_HISS_in_eV": 4.41, "excess_of_the_least_direct_gap_over_the_band_gap_by_HISS_in_eV": 0.12}, "notes_on_the_results": {"notes": ["Band gap (HISS): 4.41 eV, indirect, from a point near k = (0.39, 0.45, 0.03) to a point near k = (0.37, 0, 0.41). The least direct gap is 4.53 eV, at a point near k = (0.37, 0, 0.37). Spin–orbit coupling, which is left out, may narrow this gap. In our tests on 186 insulators with lead, pooled over methods from PBE and r²SCAN to hybrids and G₀W₀, it took 0.3 eV off the gap in the median, and up to 1.4. r²SCAN+rVV10's own gap is 3.54 eV, and its least direct gap is 3.66 eV. Here k is in the reciprocal axes of the conventional cell."]}, "run_times": {"this_calculation": ["HISS single point with band energies (12 atoms, 16 k-points, bands at 11 k-points): 2.5 min on 16 vCPUs (Intel Xeon)."]}}